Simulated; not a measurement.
{"formula": "SrCaPt2Zn", "space_group": "Imm2", "property": "relaxed structure and formation energy", "method": {"name": "r²SCAN", "program": "our DFT code", "known_error": "On alloys and other crystals with few anions or none in our tests, it missed measured formation enthalpies by 0.05 eV per atom and volumes by 1.5% on average. Its competing phases and elements may have used any of our builds. Put on one zero, their energies agreed within 0.13 meV per atom in nine of ten, but about one magnetic run in fifty ended in another state."}, "notes": ["A learned potential took the relaxation's first steps, and DFT finished it. No distortion of lower symmetry was looked for, except any that an order of spins or orbitals brings, so the crystal may be unstable against one.", "The values with spin–orbit coupling rest on a further run, with no atom moved. All the others leave it out. In our tests on six compounds, our DFT code and VASP differed by 0.01 eV per atom on average in the coupling's effect on the formation energy.", "The hull is built from a list of measured and predicted phases of these elements, in the same method. Most of those were relaxed by a learned potential and then loosely by DFT, which in a few left the potential's cell as it was.", "In our tests the cohesive energies of 22 transition metals missed by 0.4 eV per atom on average, and a compound carries its elements' errors in proportion.", "The states at the Fermi level are averaged over about 0.1 eV.", "The formation energy is relative to fcc Sr (ferromagnetic in r²SCAN, unlike the real metal; the moments lower that metal by about 8 meV per Sr atom), fcc Ca, fcc Pt and hcp Zn.", "Our list of phases has no other structure of this formula, so none was compared."], "values": {"formation_energy_eV_per_atom": -0.884, "energy_above_hull_meV_per_atom": 11, "cohesive_energy_eV_per_atom": 4.23, "band_gap_eV": 0.0, "states_at_fermi_level_per_eV_per_atom": 0.43, "unenhanced_sommerfeld_coefficient_mJ_per_K2_per_mol_of_atoms": 1.01, "density_g_per_cm3": 8.75, "volume_Å3_per_atom": 22.14, "magnetic_order": "none", "formation_energy_with_spin_orbit_eV_per_atom": -0.852, "band_gap_with_spin_orbit_eV": 0.0, "states_at_fermi_level_with_spin_orbit_per_eV_per_atom": 0.41, "dimensions_of_bonding": 3, "is_polar": true, "nearest_neighbours_Å": {"Pt–Zn": 2.6, "Sr–Pt": 3.09, "Ca–Pt": 3.1}, "neighbours": {"Sr": "6 Pt (2 at 3.09 and 4 at 3.13 Å), 4 Zn (2 at 3.36 and 2 at 3.48 Å) and 5 Ca (1 at 3.53 and 4 at 3.71 Å)", "Ca": "6 Pt (4 at 3.10 and 2 at 3.13 Å), 4 Zn (2 at 3.36 and 2 at 3.49 Å) and 5 Sr (1 at 3.53 and 4 at 3.71 Å)", "Pt": "2 Zn at 2.60 Å, 2 Pt at 2.80 and 2.92 Å, 3 Sr (1 at 3.09 and 2 at 3.13 Å) and 3 Ca (2 at 3.10 and 1 at 3.13 Å)", "Zn": "4 Pt at 2.60 Å, 4 Ca (2 at 3.36 and 2 at 3.49 Å) and 4 Sr (2 at 3.36 and 2 at 3.48 Å) [icosahedron]"}, "lowest_mixture_of_other_formulas": [{"formula": "Ca2Pt2Zn", "space_group": "Immm", "share_of_atoms": 0.5, "formation_energy_eV_per_atom": -0.952, "structure_is_by_analogy": true}, {"formula": "Sr2Pt2Zn", "space_group": "Immm", "share_of_atoms": 0.5, "formation_energy_eV_per_atom": -0.839, "structure_is_by_analogy": true}], "energy_above_that_mixture_meV_per_atom": 11}, "structure": {"cell": {"a": 4.292, "b": 5.716, "c": 9.025}, "sites": [["Sr", "2a", 0, 0, 0], ["Ca", "2a", 0, 0, 0.3917], ["Pt", "4d", 0, 0.2553, 0.6986], ["Zn", "2b", 0, 0.5, 0.1967]], "relaxed_in": "r²SCAN", "before_relaxation": {"source": "a calculated one from the Open Quantum Materials Database", "space_group": "Imm2", "cell": {"a": 4.334, "b": 5.772, "c": 9.048}, "sites": [["Sr", "2a", 0, 0, 0], ["Ca", "2a", 0, 0, 0.3957], ["Pt", "4d", 0, 0.2583, 0.6992], ["Zn", "2b", 0, 0.5, 0.1979]]}}, "notes_on_the_results": {"notes": ["No lower state came from starting with parallel spins."]}, "run_times": {"relaxation_and_ground_state": ["The learned potential PET-MAD, first guess at the structure, which DFT may not use (5 atoms): 9 s on 4 vCPUs (Intel Xeon).", "Our DFT code, r²SCAN single point, 5 runs (5 atoms): from 7 s (300 k-points, light settings) to 19 s (864 k-points) on 4 vCPUs (AMD EPYC), summing to 66 s.", "Our DFT code, r²SCAN relaxation (5 atoms, 432 k-points, 5 steps): 15 s on 4 vCPUs (AMD EPYC).", "Our DFT code, r²SCAN single point with band energies (5 atoms, 480 k-points, bands at 322 k-points): 29 s on 4 vCPUs (AMD EPYC).", "Our DFT code, r²SCAN single point with density of states (5 atoms, 245 k-points, 1,960-point k-mesh for the density of states): 19 s on 4 vCPUs (AMD EPYC).", "Our DFT code, r²SCAN+SOC single point with density of states (5 atoms, 245 k-points, 1,960-point k-mesh for the density of states): 23 s on 16 vCPUs (AMD EPYC).", "Together these used 15 vCPU-minutes."]}}